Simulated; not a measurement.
{"formula": "WO3", "space_group": "P-1", "property": "point defect", "of": {"defect": "interstitial W"}, "method": {"name": "r²SCAN supercell at one k-point, searched from several starting structures in PBEsol, relaxed in VASP, given its energies by single points in our DFT code, corrected for its size, and set against HSE06's band edges", "program": "VASP 6.6.1 for the supercells' structures, with our DFT code for their energies, our DFT code for the band edges and the permittivity, and pydefect 0.10.1 for the correction", "known_error": "This sort of defect wasn't checked systematically, but donors' levels deeper than 0.1 eV were 0.4 eV from measured ones on average, and anion vacancies' 0.6 eV; formation energies were 0.5 eV off for Schottky and Frenkel pairs, nearly all in halides, and a like calculation of neutral oxygen vacancies was 0.8 eV off. All those tests but the oxygen vacancies' had VASP's energies for the supercells, and not our DFT code's. The cells weren't relaxed again in our DFT code, which would usually change the energies only slightly."}, "notes": ["Charges from +6 to +2 were calculated, in a supercell of 64 atoms whose images lie 10.5 Å apart. There, at one mean-value k-point, away from Γ, VASP relaxed twelve defect structures with PBEsol, and then, with r²SCAN, the best at each charge that the defect held. A relaxation stops, often at its first step in the second functional, once it is predicted to gain under 4 meV more in the first or 8 meV in the second, and that gain is counted. One that runs out of steps may have up to 50 meV left. The size correction (after Kumagai and Oba) uses a static permittivity of 11 to 79 by axis.", "The remaining notes are on the crystal's structure and ground state.", "The gap in r²SCAN is typically 20 to 30% too narrow, by our tests."], "caution": "Some of these results are doubtful; see the notes after them.", "values": {"host_band_gap_eV": 2.97, "stable_charges": [6, 5], "further_charges_may_be_stable": true, "transition_levels": [{"charges": "+6/+5", "above_valence_band_eV": null, "below_conduction_band_eV": null}], "formation_energy_with_fermi_level_at_valence_band_top_eV": {"+6": -14.02, "+5": null}, "formation_energy_with_fermi_level_in_mid_gap_eV": -5.11, "growth_for_these_energies": {"favours_the_defect": "most", "chemical_potentials_from_elements_at_0_K_eV": {"W": -2.35}, "in_equilibrium_with": ["solid W₉O₂₆ (structure by analogy)"]}, "opposite_growth": {"chemical_potentials_from_elements_at_0_K_eV": {"W": -5.95}, "in_equilibrium_with": ["O₂ gas at 1000 K and 1 bar"], "adds_to_formation_energy_eV": 3.6}}, "structure": {"cell": {"a": 7.361, "b": 7.525, "c": 7.734, "alpha": 89.02, "beta": 89.31, "gamma": 89.33}, "sites": [["W", "2i", 0.2429, 0.022, 0.284], ["W", "2i", 0.2488, 0.5244, 0.2167], ["W", "2i", 0.2514, 0.5292, 0.7192], ["W", "2i", 0.257, 0.0267, 0.7815], ["O", "2i", -0.0001, 0.9667, 0.2828], ["O", "2i", 0.0019, 0.4663, 0.7805], ["O", "2i", 0.2178, 0.5351, 0.4947], ["O", "2i", 0.2154, 0.0342, 1.0052], ["O", "2i", 0.2169, 0.2586, 0.276], ["O", "2i", 0.214, 0.7588, 0.7693], ["O", "2i", 0.2855, 0.7589, 0.2246], ["O", "2i", 0.2835, 0.2585, 0.731], ["O", "2i", 0.2823, 0.488, 0.9947], ["O", "2i", 0.2843, 0.9871, 0.5054], ["O", "2i", 0.4979, 0.4655, 0.282], ["O", "2i", 0.4996, 0.0331, 0.2153]], "relaxed_in": "r²SCAN", "starting_structure": "a measured one from the Crystallography Open Database"}, "ground_state": {"method": "r²SCAN", "program": "our DFT code", "energy_above_hull_meV_per_atom": 0, "magnetic_order": "none"}, "notes_on_the_results": {"notes": ["Aligned by the mean electrostatic potential, HSE06's valence-band top lies 0.68 eV below r²SCAN's, and its conduction-band bottom 0.29 eV above r²SCAN's, whose gap is 2.00 eV with the supercell's settings. These values leave out spin–orbit coupling, which narrows the ground state's gap by 0.05 eV. Unless it is said below, a deep level stays put while those edges move, so its depth changes by that edge's shift.", "The formation energies and levels are from single points in our DFT code with r²SCAN, at the same k-point, on the structures that VASP relaxed: the perfect cell's and the defect's at a charge of +6. The elements' energies are our DFT code's too, as the chemical potentials are. The structures, the spins, the orbitals that decide which states count and the band masses are VASP's. So are r²SCAN's own gap and band edges above.", "The level (+6/+5) isn't settled: at a charge of +5, no state was found that holds its electron, but with a calculated band mass of 0.52 free-electron masses that would be bound too tightly for a hydrogen-like model. It isn't known whether the defect can turn negative.", "At a charge of +6, it has 6 O at 1.86 to 2.12 Å, and 4 O atoms have moved 0.6 to 0.8 Å towards it.", "From its element at 0 K, whatever else that would form, it costs 2.35 eV less.", "Where W has a partly filled d or f shell, its levels are less sure, since r²SCAN misplaces such a shell. At a charge of +6 the correction for the cell's size is 1.9 eV. It takes the charge as a point, and hasn't been tested here at so high a charge, so what rests on that state is less sure than usual.", "These further numbers aren't settled. With a calculated band mass of 0.52 free-electron masses, a hydrogen-like model would bind the electron at a charge of +5 by roughly 0.33 eV, though it doesn't hold for so tight an orbit.", "Whether a charge more negative than +5 is stable isn't known, since that turns on an energy that this method can't give.", "These numbers aren't settled, and are only for information. With the Fermi level at the valence-band top, the formation energy came out at −11.30 eV or less at a charge of +5, −8.55 eV or less at +4, −5.73 eV or less at +3, −2.85 eV or less at +2, 0.09 eV or less at +1 and 3.05 eV or less at 0. A bound isn't a run's energy, but that of the next charge with a weakly bound carrier added.", "O₂ is taken as no richer than at 1000 K and 1 bar, and all else is at 0 K. With the Fermi level less than 2.34 eV above the valence-band top its energy is below zero, so it would form until it had pushed the Fermi level back.", "The size correction reaches 1.9 eV, so the energy at a charge of +6 is less sure. Only its likeliest places were calculated, so a lower one may have been missed. Only the nearest neighbours are listed, so longer bonds may be left out. In such a compound of W, HSE06's gap may be too wide as well as too narrow, and the levels' depths err with it. The edges' error also passes into the formation energies of charged states, and of those with a shallow or localised carrier."]}, "run_times": {"this_property": ["Our DFT code, r²SCAN single point, 3 runs: from 17 s (32 atoms, 3×3×3 k-mesh) to 41 s (64 atoms, 1 k-point) on 4 vCPUs (Intel Xeon), summing to 94 s.", "Our DFT code, HSE06 single point (32 atoms, 3×3×3 k-mesh): 2.1 min on 32 vCPUs (AMD EPYC).", "Our DFT code, r²SCAN single point with band energies (32 atoms, 48 k-points, bands at 4 k-points): 31 s on 16 vCPUs (Intel Xeon).", "Our DFT code, r²SCAN DFPT Γ-point phonons, permittivity and Born charges with their ground state (32 atoms, 36 k-points, further k-points of its own for the field's response): 4.0 min on 16 vCPUs (AMD EPYC).", "pydefect, finite-size charge corrections, 15 runs: 2 to 3 s each on 4 vCPUs (AMD EPYC), summing to 31 s.", "Its runs, timed or not, include those on the perfect crystal, and any on an element, but not those behind its hull of competing phases."]}}